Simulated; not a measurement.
{"step": "Ta((CH3)3CN)(CH3NCH2)(N(CH3)2)2* → Ta((CH3)3CN)(N(CH3)2)2* + CH3NCH2*", "face": "Al₃Ta(110)", "about": "Part of a network of reactions for the thermal atomic layer deposition of Al3Ta on itself. The slab was cut from the crystal at rev-vdW-DF2's lattice (a = 3.846, c = 8.550 Å), and is 8.1 Å thick, with its lowest 57% of atoms held and Al outermost. In rev-vdW-DF2 it had the lowest surface energy of 23 endings of 9 low-index faces that aren't polar, each in its smallest cell, at chemical potentials midway between those of the film's equilibria with its two neighbouring solids. In rev-vdW-DF2's tests of this slab with Cl, CO and an adatom, a finer k-mesh than the energies' moved an energy of adsorption by up to 0.01 eV (0.7%), a wider cell (where the site was the same) by 0.01 eV (0.6%), and more held layers by 0.04 eV (2.3%), where the percentages are of those energies' mean size.", "method": "Plane-wave PAW DFT in our DFT code. rev-vdW-DF2 made the structures and vibrations, from starts that learned potentials proposed, and r²SCAN+rVV10, optB88-vdW and RPBE are single points on those structures. optB88-vdW is close kin to rev-vdW-DF2, so their agreement shows little, and RPBE has no dispersion, so it binds large fragments too weakly. A star marks what is adsorbed. Each fragment is alone in its cell on a clean face, where a film that grows is crowded and rough. Energies are electronic, with no zero-point energy unless they say so. The slab is Al88Ta24, with its lowest 64 atoms held, in a cell of 1.86 nm² by 27.5 Å, with a dipole correction. Its k-mesh is 2×2 shifted for structures and 3×3 shifted for energies, which are extrapolated from a Gaussian smearing of 0.2 eV. Each energy had a search for lower electronic states. rev-vdW-DF2's also tested for a magnet, and the other methods have spin only where it found one. Wavenumbers are with the slab held still, so by the reduced mass the stretch of a bond to one of its atoms is too low, by up to about half where that atom is much the lighter. Reactants and products are each at their lowest found, and apart, from runs that aren't among those timed here. Atoms count as bonded within 1.22 times the sum of their covalent radii plus 0.1 Å, and hollows of different stacking aren't told apart.", "search": "The learned potential PET-MAD began 18 scans and 40 guesses with the bonds half made, and refined the lowest, which it also tried at 24 other places. Another learned potential climbed from 32 copies of the lowest tops. DFT tried 1 of the lowest paths, and a lower one may exist. Moves between sites and conformers are taken to be faster than the step. One calculator jumped between all these structures, which is the likely cause of any warning on its trajectory's energy.", "known_errors": ["Against 15 barriers of small molecules on Ru, Rh, Ir and NiAl, derived from measurements (three are those of functionals that match molecular beams, one of them RPBE), the mean absolute error was 0.41 eV (46% of the mean size) in rev-vdW-DF2, 0.50 (55%) in r²SCAN+rVV10, 0.35 (39%) in optB88-vdW and 0.16 (18%) in RPBE. On average rev-vdW-DF2 put the 7 from the gas 0.56 eV (77%) too low, the 5 splittings on the surface 0.29 eV (31%) too low and the 3 recombinations 0.28 eV (22%) too high. In rev-vdW-DF2, 29 differences between them of over 0.2 eV (0.87 on average) were 58% off, and 86% had the right sign. So rev-vdW-DF2 missed our pass mark (0.2 eV and 25%, with differences under 50% off and 85% right in sign). RPBE met it. Trends between faces are barely tested. No measured case had a halogen, a precursor or a large ligand, or was on Mo or a silicide.", "In all 26 whole reactions that were checked against tabulated enthalpies (of metal halides, carbonyls and RuO₄), all four methods put the way from the gaseous precursor to the film too far uphill, by a mean 1.6 to 1.9 eV a molecule (47% to 57% of the mean size). Their spread doesn't show this error, and how it's shared among the steps is unknown.", "A random 162 steps were searched again on PET-MAD alone, about three times as hard and from another seed. In rev-vdW-DF2 its top was over 0.1 eV lower (about 14% of a typical barrier) in 24, and that much higher in 11. Only 10 of the lower ones were converged saddles that lead to the products, and those were at most 0.5 eV lower.", "As a test of the program alone, VASP made r²SCAN+rVV10 single points on the same structures for 1099 steps of smaller fragments without spin. Its barriers differed from our DFT code's by a mean 0.004 eV (0.6% of their mean size), and by at most 0.03."], "outcome": "The top is a saddle that was converged on DFT's forces, with a negative curvature along its mode. DFT relaxations from its two sides gave the structures before and after it. Those could stop at 0.05 eV/Å, so either may be a shelf and no true minimum.", "top_above_the_reactants_eV": {"rev-vdW-DF2": 1.16, "r²SCAN+rVV10": 1.27, "optB88-vdW": 1.12, "RPBE": 0.9, "range": "0.37 eV, 33% of their mean size (0.15 eV without RPBE)"}, "reaction_energy_eV": {"rev-vdW-DF2": 0.25, "r²SCAN+rVV10": 0.33, "optB88-vdW": 0.3, "RPBE": -0.08, "range": "0.41 eV, 171% of their mean size (0.08 eV without RPBE)", "signs": "differ, but only by RPBE's"}, "rates": {"about": "By transition-state theory, at kT/h over the highest in free energy of the top and the two sides, with no tunnelling, diffusion or count of equivalent paths. Where two fragments meet, a constant is per site, and is to be multiplied by both coverages. The adsorbate's atoms vibrate harmonically on a rigid slab, with imaginary modes and those under 50 cm⁻¹ raised to that, which understates the entropy of what is loosely bound.", "°C": [200, 300, 400], "forward": {"rev-vdW-DF2_zero_point_change_to_the_top_eV": -0.06, "rev-vdW-DF2_prefactor_over_the_top_at_300_°C_per_s": "6.7e+13", "log10_rate_constant_per_s": {"rev-vdW-DF2": [2.0, 4.1, 5.6], "r²SCAN+rVV10": [0.8, 3.2, 4.8], "optB88-vdW": [2.4, 4.5, 5.9], "RPBE": [4.8, 6.5, 7.6], "range": [4.0, 3.3, 2.8], "range_without_RPBE": [1.6, 1.3, 1.1]}}, "backward": {"rev-vdW-DF2_zero_point_change_to_the_top_eV": -0.02, "rev-vdW-DF2_prefactor_over_the_top_at_300_°C_per_s": "3.3e+12", "log10_rate_constant_per_s": {"rev-vdW-DF2": [2.9, 4.6, 5.8], "r²SCAN+rVV10": [2.7, 4.4, 5.6], "optB88-vdW": [3.9, 5.4, 6.5], "RPBE": [2.3, 4.1, 5.4], "range": [1.6, 1.3, 1.1], "range_without_RPBE": [1.2, 1.0, 0.9]}}}, "in_rev-vdW-DF2": {"apart": {"Ta((CH3)3CN)(CH3NCH2)(N(CH3)2)2*": "Ta to 4 Al and 1 Ta; C to 1 Al; N to 1 Al (×3)", "Ta((CH3)3CN)(N(CH3)2)2*": "Ta to 4 Al and 1 Ta; N to 1 Al (×2)", "CH3NCH2*": "C to 1 Ta; N to 2 Al"}, "along_the_path": {"before": {"eV_against_the_top_on_the_structures_mesh": -0.75, "parting_Ta1–N5_Å": 2.23, "bonded": "Ta to 4 Al and 1 Ta; C to 1 Al; N to 1 Al (×3)"}, "top": {"eV_against_the_top_on_the_structures_mesh": 0.0, "parting_Ta1–N5_Å": 3.87, "bonded": "Ta to 4 Al and 1 Ta; C to 1 Al; N to 1 Al (×3)"}, "after": {"eV_against_the_top_on_the_structures_mesh": -0.2, "parting_Ta1–N5_Å": 4.26, "bonded": "Ta to 4 Al and 1 Ta; C to 1 Al; N to 1 Al and 1 Ta; N to 1 Al (×2)"}}, "at_the_top": {"bonds_to_the_slab_Å": {"Ta1–Al(s)": [2.86, 2.93, 3.24, 3.34], "Ta1–Ta(s)": [2.88], "C2–Al(s)": [2.01], "N5–Al(s)": [1.87], "N23–Al(s)": [2.02], "N28–Al(s)": [2.04]}, "own_bonds_Å": {"C2–N5": 1.46, "N5–C6": 1.44, "C10–C14": 1.53, "C14–C15": 1.54, "C14–C19": 1.54, "Ta1–N23": 1.91, "C14–N23": 1.49, "Ta1–N28": 2.17, "C24–N28": 1.48, "N28–C29": 1.48, "Ta1–N37": 1.99, "C33–N37": 1.47, "N37–C38": 1.46}, "bader_charge_e": "not given, as its basins were doubtful", "work_function_eV": {"clean": 4.01, "with_it": 3.26}, "d_band_centre_of_the_bonded_atoms_when_clean_eV": 0.47, "largest_move_of_a_slab_atom_Å": 0.25, "wavenumbers_cm-1": "38 56 62 65 78 91 97 103 112 127 137 150 162 170 178 183 191 195 212 228 232 240 246 255 262 271 278 294 298 312 318 325 356 377 389 415 418 464 469 491 542 551 575 607 783 887 890 900 914 931 935 972 1000 1012 1013 1024 1053 1062 1069 1075 1087 1099 1105 1111 1123 1138 1148 1191 1193 1198 1201 1224 1324 1344 1367 1376 1378 1380 1393 1401 1402 1405 1411 1418 1423 1426 1428 1431 1434 1438 1439 1443 1445 1448 1451 1459 1468 2827 2830 2856 2874 2883 2884 2885 2892 2895 2929 2937 2943 2951 2954 2957 2959 2961 2967 2988 2990 2994 3002 3029 3034 3066 3076", "structure_Å": "Ta1 0.00 0.00 1.73; C2 4.60 -0.42 1.98; H3 5.61 -0.12 2.34; H4 4.17 -1.07 2.77; N5 3.80 0.77 1.71; C6 4.05 1.89 2.57; H7 5.13 2.14 2.59; H8 3.51 2.79 2.22; H9 3.75 1.69 3.62; C10 1.09 3.61 3.50; H11 1.87 2.94 3.88; H12 1.45 4.09 2.58; H13 0.91 4.39 4.25; C14 -0.21 2.84 3.23; C15 -0.68 2.13 4.51; H16 -0.03 1.30 4.79; H17 -0.68 2.85 5.35; H18 -1.70 1.76 4.40; C19 -1.31 3.86 2.88; H20 -0.95 4.58 2.12; H21 -2.22 3.37 2.52; H22 -1.57 4.45 3.77; N23 0.00 1.87 2.12; C24 -2.94 -0.01 2.79; H25 -3.96 -0.42 2.64; H26 -2.76 0.05 3.88; H27 -2.91 1.01 2.37; N28 -1.94 -0.88 2.15; C29 -1.98 -2.18 2.85; H30 -3.01 -2.58 2.83; H31 -1.66 -2.07 3.90; H32 -1.33 -2.92 2.35; C33 1.79 -0.34 4.15; H34 1.75 0.75 4.04; H35 1.33 -0.64 5.11; H36 2.86 -0.62 4.19; N37 1.13 -1.01 3.02; C38 1.45 -2.43 3.08; H39 0.90 -3.00 2.31; H40 2.53 -2.61 2.93; H41 1.16 -2.85 4.07; Ta(s) 0.29 -0.24 -1.12; Al(s) 0.48 2.38 0.22; Al(s) 0.06 -2.79 -0.09; Al(s) -2.19 -1.11 0.13; Al(s) 2.75 0.67 0.16; Al(s) 4.89 -1.23 0.16"}}, "notes": ["Whatever has over nine atoms other than H is in a wider cell than the rest. Each energy is taken against its own cell's clean slab."], "doubts": ["Some of these results are doubtful; see the notes after them."], "notes_on_the_results": {"doubts": ["On a rigid slab the saddle has no imaginary mode, so its lowest one is left out of the rates."]}, "run_times": ["a search for a fragment's poses with the learned potential PET-MAD (153 atoms): 1,443 s on 16 vCPUs (AMD EPYC).", "a search for a step's saddles with the learned potential PET-MAD (153 atoms): 1,624 s on 16 vCPUs (AMD EPYC).", "rev-vdW-DF2 search for a saddle and its ends in our DFT code, with the learned potential PET-MAD choosing the steps (153 atoms): 898 s on 16 vCPUs (AMD EPYC).", "rev-vdW-DF2 relaxation of a slab in our DFT code (112 atoms): 74 s on 16 vCPUs (AMD EPYC).", "rev-vdW-DF2 single point on a slab in our DFT code, with a search for lower electronic states, 2 runs (112 atoms): 42 to 577 s each on 16 vCPUs (AMD EPYC).", "r²SCAN+rVV10 single point on a slab in our DFT code, with a search for lower electronic states, 2 runs (112 to 153 atoms): 257 to 266 s each on 16 vCPUs (AMD EPYC).", "optB88-vdW single point on a slab in our DFT code, with a search for lower electronic states, 2 runs (112 to 153 atoms): 103 to 323 s each on 16 vCPUs (AMD EPYC, Intel Xeon).", "RPBE single point on a slab in our DFT code, with a search for lower electronic states, 2 runs (112 to 153 atoms): 89 to 108 s each on 16 vCPUs (AMD EPYC, Intel Xeon).", "searches for saddles and their ends with a learned potential, and not DFT (153 atoms): 35 s on one shared H100.", "a run of our DFT code that needed more memory (153 atoms): 544 s on 16 vCPUs (Intel Xeon).", "rev-vdW-DF2 single point on a slab in our DFT code, with a search for lower electronic states (153 atoms): 415 s on 32 vCPUs (Intel Xeon).", "rev-vdW-DF2 force constants of an adsorbate by finite differences in our DFT code, 7 runs (153 atoms): 1,018 to 2,614 s each on 16 vCPUs (AMD EPYC, Intel Xeon)."]}